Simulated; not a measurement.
{"formula": "SrZnSb2", "space_group": "Pnma", "property": "surface energy and work function", "of": {"face": "(0 0 1)", "termination": "SrZnSb2, with SrZnSb2 at 0.23 Å beneath it as cut"}, "method": {"name": "r²SCAN+rVV10 on a slab", "program": "dft", "known_error": "In our r²SCAN tests, work functions were 0.2 eV too low on average and up to 0.7 (37 faces of 16 crystals), and five elements' mean surface energies within 21% of measurement; compounds' are untested."}, "notes": ["The surface stress is rough: in our test on one face of a metal, it went from 0.8 to 1.9 N/m with the mesh and the thickness.", "The cut breaks 12.0 Sr–Sb (3.40 to 3.45 Å), 4.0 Sb–Sb (2.92 to 3.32 Å), 4.0 Sr–Zn (3.77 Å), 4.0 Zn–Sb (2.76 Å) and 4.0 Zn–Zn (3.11 Å) bonds per nm², for the two new faces together.", "The slab is bare and stoichiometric. A learned potential (PET-OMat) chose its cut and starting positions, from which r²SCAN+rVV10 relaxed it. A reconstruction may have been missed, and no other thickness was tried.", "The values leave out spin–orbit coupling."], "caution": "Some of these results are doubtful; see the notes after them.", "structure": {"cell": {"a": 22.764, "b": 4.381, "c": 4.428}, "sites": [["Sr", "4c", 0.1162, 0.25, 0.2267], ["Zn", "4c", 0.2501, 0.25, 0.7261], ["Sb", "4c", 0.0013, 0.25, 0.7181], ["Sb", "4c", 0.3223, 0.25, 0.2265]], "relaxed_in": "r²SCAN+rVV10", "starting_structure": "a measured one from the Crystallography Open Database", "slab": {"atoms": 48, "thickness_A": 13.3, "surface_cell": {"a": 4.38, "b": 22.76, "gamma": 90.0}}}, "values": {"surface_energy_J_per_m2": 0.67, "work_function_eV": 3.8, "tensile_surface_stress_averaged_over_directions_N_per_m": 0.5, "outer_atoms_move_out_from_slab_middle_A": {"Sb": {"least": -0.1, "greatest": 0.09}, "Sr": -0.24, "Zn": -0.61}}, "ground_state": {"method": "r²SCAN+rVV10", "program": "dft", "energy_above_hull_meV_per_atom": 0, "magnetic_order": "none"}, "notes_on_the_results": {"notes": ["Those differ slightly, which adds to the error of any difference between the runs, and can by itself fail a check.", "The slab has a gap of 0.16 eV, at whose middle the Fermi level is taken.", "Another cut of this face, which the learned potential puts about as low or lower, wasn't calculated to the end or failed a check.", "The remaining notes are on the crystal's structure and ground state.", "The ground state's bands, in r²SCAN+rVV10, touch or overlap only slightly, and that functional can close a real gap."]}, "run_times": {"this_property": ["The learned potential PET-OMat, first guess at the structure, which DFT may not use (16 atoms): 9 s on 4 vCPUs (AMD EPYC).", "The learned potential PET-OMat, screening and relaxations of candidate slabs, 3 runs (at most 112 atoms): from 56 s (1 face) to 9.9 min (15 faces) on 16 vCPUs (AMD EPYC), summing to 12 min.", "r²SCAN+rVV10 relaxation in a fixed cell, 3 runs (48 atoms, 18 k-points, cell with vacuum): from 2.0 min (6 steps) to 3.8 min (7 steps) on 16 vCPUs (Intel Xeon), summing to 8.7 min.", "r²SCAN+rVV10 single point, 5 runs: from 34 s (32 atoms, 243 k-points) to 2.5 min (48 atoms, 39 k-points, cell with vacuum) on 16 vCPUs, summing to 8.1 min.", "r²SCAN+rVV10 single point (16 atoms, 585 k-points): 2.4 min on 4 vCPUs (Intel Xeon Platinum 8375C).", "r²SCAN+rVV10 single point with band energies (48 atoms, 39 k-points, bands at 15 k-points, cell with vacuum): 3.6 min on 16 vCPUs (Intel Xeon).", "r²SCAN+rVV10 relaxation in a fixed cell (32 atoms, 36 k-points, cell with vacuum, 4 steps): 9.9 min on 16 vCPUs (Intel Xeon).", "r²SCAN+rVV10 single point (32 atoms, 81 k-points, cell with vacuum): 3.3 min on 16 vCPUs (AMD EPYC).", "Together these used 12 vCPU-hours.", "These runs were for 4 cuts of its faces together."]}}